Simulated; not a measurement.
{"formula": "CsTlInH", "space_group": "Imm2", "property": "relaxed structure and formation energy", "method": {"name": "r²SCAN+rVV10", "program": "dft"}, "notes": ["The values with spin–orbit coupling rest on a further run, with no atom moved. All the others leave it out.", "The hull is built from a list of measured and predicted phases of these elements, in the same method. Most of those were relaxed by a learned potential and then loosely by DFT, which in a few left the potential's cell as it was.", "Without spin–orbit coupling, which lowers free atoms of Tl, Pb, Bi and Po, the cohesive energy is too high.", "The states at the Fermi level are averaged over about 0.1 eV.", "The formation energy leaves out zero-point energy, which matters with so much hydrogen.", "The formation energy is relative to bcc Cs, hcp Tl, fcc In and H₂ molecules.", "Our list of phases has no other structure of this formula, so none was compared."], "structure": {"cell": {"a": 3.806, "b": 3.937, "c": 15.058}, "sites": [["Cs", "2a", 0, 0, 0], ["Tl", "2a", 0, 0, 0.3058], ["In", "2a", 0, 0, 0.7012], ["H", "2a", 0, 0, 0.5758]], "relaxed_in": "r²SCAN+rVV10", "before_relaxation": {"source": "a calculated one from the Alexandria database", "space_group": "Imm2", "cell": {"a": 3.881, "b": 4.017, "c": 15.255}, "sites": [["Cs", "2a", 0, 0, 0], ["Tl", "2a", 0, 0, 0.3038], ["In", "2a", 0, 0, 0.6979], ["H", "2a", 0, 0, 0.5715]]}}, "values": {"formation_energy_eV_per_atom": -0.162, "energy_above_hull_meV_per_atom": 65, "cohesive_energy_eV_per_atom": 2.19, "band_gap_eV": 0.0, "states_at_fermi_level_per_eV_per_atom": 0.27, "unenhanced_sommerfeld_coefficient_mJ_per_K2_per_mol_of_atoms": 0.64, "density_g_per_cm3": 6.67, "volume_Å3_per_atom": 28.21, "magnetic_order": "none", "formation_energy_with_spin_orbit_eV_per_atom": -0.169, "band_gap_with_spin_orbit_eV": 0.0, "states_at_fermi_level_with_spin_orbit_per_eV_per_atom": 0.25, "dimensions_of_bonding": 3, "is_polar": true, "nearest_neighbours_Å": {"In–H": 1.89, "Cs–H": 2.97, "Tl–In": 3.16}, "neighbours": {"Cs": "4 H at 2.97 Å, 4 Cs (2 at 3.81 and 2 at 3.94 Å), 4 Tl at 4.01 Å and 4 In at 4.08 Å", "Tl": "4 In at 3.16 Å, 4 Tl (2 at 3.81 and 2 at 3.94 Å) and 4 Cs at 4.01 Å", "In": "1 H at 1.89 Å, 4 Tl at 3.16 Å, 4 In (2 at 3.81 and 2 at 3.94 Å) and 4 Cs at 4.08 Å", "H": "1 In at 1.89 Å and 4 Cs at 2.97 Å [HInCs₄ square pyramid]"}, "lowest_mixture_of_other_formulas": [{"formula": "CsInH2", "space_group": "Cmcm", "share_of_atoms": 0.5, "formation_energy_eV_per_atom": -0.266, "structure_is_by_analogy": true}, {"formula": "CsTl4", "space_group": "I4/mmm", "share_of_atoms": 0.288, "formation_energy_eV_per_atom": -0.118, "structure_is_from": "Alexandria"}, {"formula": "CsIn3", "space_group": "I-4m2", "share_of_atoms": 0.115, "formation_energy_eV_per_atom": -0.278, "structure_is_from": "the Materials Project"}, {"formula": "Cs2TlIn2", "space_group": "I4/mmm", "share_of_atoms": 0.096, "formation_energy_eV_per_atom": -0.3, "structure_is_from": "our own calculations"}], "energy_above_that_mixture_meV_per_atom": 65}, "notes_on_the_results": {"notes": ["DFT reaches this structure both by itself and after a learned potential has taken the relaxation's first steps. No distortion of lower symmetry was looked for, except any that an order of spins or orbitals brings, so the crystal may be unstable against one.", "No moments survive from a start with parallel spins."], "on_the_method": {"known_error": "On compounds with a large volume per atom in our tests, it missed measured formation enthalpies by 0.06 eV per atom and volumes by 1.7% on average. Its competing phases and elements may have used any of our builds. Put on one zero, their energies agreed within 0.13 meV per atom in nine of ten, but about one magnetic run in fifty ended in another state."}}, "run_times": {"relaxation_and_ground_state": ["The learned potential PET-MAD, first guess at the structure, which DFT may not use (4 atoms): 12 s on 4 vCPUs (AMD EPYC).", "r²SCAN+rVV10 single point, 4 runs (4 atoms): from 8 s (320 k-points, light settings) to 18 s (72 k-points, spin-polarised) on 4 vCPUs (Intel Xeon), summing to 53 s.", "r²SCAN+rVV10 relaxation, 2 runs (4 atoms): 18 s (147 k-points, spin-polarised, 4 steps) and 29 s (336 k-points, 6 steps) on 4 vCPUs (Intel Xeon).", "r²SCAN+rVV10 relaxation (4 atoms, 1,944 k-points, 6 steps): 36 s on 16 vCPUs (Intel Xeon).", "r²SCAN+rVV10 single point with band energies (4 atoms, 392 k-points, bands at 296 k-points): 8 s on 16 vCPUs (Intel Xeon).", "r²SCAN+rVV10 single point with density of states (4 atoms, 1,620 k-points): 14 s on 16 vCPUs (Intel Xeon).", "r²SCAN+rVV10+SOC single point with density of states (4 atoms, 1,620 k-points): 42 s on 16 vCPUs (Intel Xeon).", "Together these used 34 vCPU-minutes."]}}